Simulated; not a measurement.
{"formula": "Cd2ZrF8·6H2O", "space_group": "C2/c", "property": "lattice thermal conductivity", "of": {"temperature_K": 300}, "method": {"name": "the phonons' Boltzmann equation with three-phonon, four-phonon and isotope scattering, and wave-like tunnelling between branches, on forces from r²SCAN+rVV10", "program": "The DFT code, phono3py 4.13 and FourPhonon 1.3, with our own scripts for the force constants", "known_error": "Our test against measurement left out runs that failed such a check."}, "notes": ["The crystal is taken as perfectly ordered, and any mixing of its elements on one kind of site, as in a solid solution, would usually lower the conductivity, and greatly if their masses differ widely.", "An element's sites are numbered in the order in which the structure lists them.", "Wavevectors q are in the reciprocal axes of the conventional cell.", "The remaining notes are on the crystal's structure and ground state.", "The gap in r²SCAN+rVV10 is typically 20 to 30% too narrow, by our tests."], "caution": "Some of these results are doubtful; see the notes after them.", "values": {"conductivity_W_per_m_K": null}, "structure": {"cell": {"a": 11.388, "b": 8.15, "c": 12.602, "beta": 111.48}, "sites": [["Cd", "8f", 0.1767, 0.1189, 0.213], ["Zr", "4e", 0, 0.7644, 0.25], ["O", "8f", 0.0316, 0.3094, 0.1004], ["O", "8f", 0.1886, 0.2278, 0.3759], ["O", "8f", 0.2019, 0.0232, 0.0545], ["H", "8f", 0.0468, 0.3178, 0.0285], ["H", "8f", 0.0556, 0.4157, 0.1398], ["H", "8f", 0.1098, 0.2459, 0.3894], ["H", "8f", 0.1325, 0.0307, 0.98], ["H", "8f", 0.2253, 0.4169, 0.9507], ["H", "8f", 0.2366, 0.33, 0.4015], ["F", "8f", 0.0092, 0.0311, 0.8567], ["F", "8f", 0.0905, 0.3191, 0.9182], ["F", "8f", 0.1096, 0.4318, 0.7275], ["F", "8f", 0.1876, 0.1479, 0.7868]], "relaxed_in": "r²SCAN+rVV10", "starting_structure": "a calculated one from the Materials Project"}, "ground_state": {"method": "r²SCAN+rVV10", "program": "dft", "energy_above_hull_meV_per_atom": 0, "magnetic_order": "none"}, "notes_on_the_results": {"notes": ["The conductivity isn't settled, since much of the heat would pass by tunnelling between modes, which this method overestimates in a crystal of weakly bound layers, chains or molecules.", "The solution itself came to 1.31 W/(m K), as a mean over directions. That and the figures below may be far off, and count as no values. The force constants were fitted to the forces in 70 randomly displaced supercells, with Born charges found by perturbation theory with r²SCAN.", "By direction, the solution came to 1.44 W/(m K) along a, 1.23 along b and 1.23 along c. The lowest isn't settled, since much of it is tunnelling between modes, which this method overestimates across weakly bound layers or chains.", "The heat capacity is 2.60 MJ/(m³ K). In displacements as large as classical thermal motion's, the cubic forces are 21% of the harmonic ones. The strongest bonds set that figure, which says little of a loosely held atom. Over all the modes, most of which carry little heat, the phonons' widths are on average 7.3% of their frequencies, and would be 4.6% without four-phonon scattering. Four-phonon collisions make 19% of the scattering of those that carry the heat.", "Half of the heat is carried by phonons below 38 cm⁻¹, and nine tenths below 117, in a spectrum that reaches 3476 and whose widest gap runs from 1690 to 3291. Half is carried by free paths of over 13 nm, in modes that hold 0.50% of the heat capacity. Half is carried by phonons that are faster than 2.0 km/s, and half by those that live longer than 5.5 ps. These medians follow whichever modes still carry the heat, so more scattering can raise them.", "By frequency, in steps of 50 cm⁻¹ from zero, the shares of the heat are 72, 16, 4, 2, 1 and 1%, with 4% above 300. By branch, counted from the lowest at each wavevector, the first 6 carry 28, 25, 8, 7, 13 and 1%, and the other 168 together 18%.", "These are the 8 modes with the largest shares of the heat on this mesh of 90 wavevectors, each with its number of equivalent wavevectors, its frequency, speed and lifetime, and their joint share: branch 5 at q = (0, 0, 1/3), ×2, 41 cm⁻¹, 3.9 km/s, 6.9 ps, 5.3%; branch 1 at q = (0, 1/5, 0), ×2, 16 cm⁻¹, 2.0 km/s, 28 ps, 4.3%; branch 1 at q = (1/3, 1/5, 0), ×4, 28 cm⁻¹, 2.1 km/s, 12 ps, 4.1%; branch 2 at q = (1/3, 1/5, 0), ×4, 32 cm⁻¹, 2.2 km/s, 9.4 ps, 3.8%; branch 1 at q = (1/3, 0, 0), ×2, 24 cm⁻¹, 2.3 km/s, 13 ps, 3.5%; branch 3 at q = (0, 1/5, 0), ×2, 36 cm⁻¹, 4.0 km/s, 5.5 ps, 3.4%; branch 5 at q = (0, 1/5, 1/3), ×4, 50 cm⁻¹, 3.1 km/s, 4.5 ps, 3.4%; branch 2 at q = (1/3, 1/5, −1/3), ×4, 32 cm⁻¹, 2.0 km/s, 9.2 ps, 3.2%. The modes nearest Γ also stand for the longer waves that the mesh misses, so their shares, and those of the lowest frequencies, depend on the mesh. The four-phonon rates are sampled at random, so the lifetime and share of a mode that is scattered mostly that way can be far off.", "It would be 14% higher without four-phonon scattering, the same with one isotope of each element, and the same by relaxation times. Tunnelling between modes gives 49% of it, or 0.64 W/(m K), which is left out of the shares of the heat above. Our own correction for the longest sound waves, which phono3py's mesh samples poorly, gives 11% of the conductivity. In grains of 100 nm, whose walls scatter every phonon, it is 1.20 W/(m K), or 92% as much. That includes 0.64 W/(m K) of tunnelling, which was calculated again with the walls' scattering added to the modes' widths. Of the heat in those grains, tunnelling aside, half is carried below 41 cm⁻¹ and nine tenths below 143, and the lowest three branches carry 58%. Tunnelling isn't calculated again for the mean values without four-phonon scattering and with one isotope of each element, but is held at 0.64 W/(m K).", "By the fitted force constants, the lowest optical mode at Γ is 36 cm⁻¹, moving the atoms mostly along a, with 45% of its kinetic energy on Cd, 27% on F (10% on F1), 14% on Zr and 12% on O; and the lowest mode of the waves that double the cell, at q = (0, 0, 1/2), is 24 cm⁻¹, with 41% of its kinetic energy on Cd, 27% on F, 15% on Zr and 15% on O. Under 40 cm⁻¹ the fit can be off by tens of cm⁻¹, and can hide a weak instability. A mode can be low because its atoms are heavy, so these shares needn't show which atom is held most loosely.", "At 300 K its phonons are strongly damped. Heat then also shifts their frequencies, which is left out, and can change the value by a third or more. The widths and the four-phonon share may be too high, and the conductivity too low, since the crystal has stiff bonds, with phonons up to 3476 cm⁻¹, and where such bonds swing, as in a molecular ion, this method can overstate four-phonon scattering. Hydrogen's zero-point motion is large, and its effect on the force constants is left out. In our test, r²SCAN gave LiH 1.5 times its measured conductivity, and NaH 3 times a pressed pellet's.", "A separate calculation of its harmonic spectrum, by frozen waves, found no imaginary mode at its own wavevectors."]}, "run_times": {"this_property": ["Drawing of randomly displaced supercells: 9 s on 4 vCPUs (AMD EPYC).", "r²SCAN+rVV10 single point, 74 runs: from 10 s (174 atoms, 2 k-points) to 87 s (290 atoms, 2 k-points) on 16 vCPUs, summing to 38 min.", "r²SCAN DFPT permittivity and Born charges with their ground state (58 atoms, 24 k-points, further k-points of its own for the field's response): 61 s on 16 vCPUs (Intel Xeon).", "phono3py and FourPhonon, phonon Boltzmann transport with three-phonon scattering and randomly sampled four-phonon processes, after a fit of force constants to given forces (58 atoms, 90 three-phonon q-points): 27 min on 32 vCPUs (AMD EPYC).", "Together these used 25 vCPU-hours."]}}